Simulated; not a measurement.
{"subject": "Diffusion of Cu in place of Ta, with one Ta vacancy, along the Σ13 (31-40) twin boundary of TaN (WC type)", "series": ["Vacancies, alone or with a guest, diffusing along the Σ13 (31-40) twin boundary of TaN (WC type), in which the moving element changes", "Diffusion of Cu in place of Ta, with one Ta vacancy, along grain boundaries of TaN (WC type), in which the boundary changes"], "method": "Plane-wave PAW r²SCAN, at a cutoff of 510 eV, with no spin–orbit coupling, zero-point energy, tunnelling or entropy. The periodic cell has 216 sites and one defect, 8.7 Å from its images. Its size is fixed, as are the atoms at its second boundary, 13.0 Å away. The perfect crystal's cell has 128 sites, and meshes that are about as dense. The perfect crystal's lowest form was also relaxed in r²SCAN in a cell of 432 sites. That changes its lowest energy by -0.12 eV in r²SCAN, and the segregation energies count from there. PBEsol and RPBE take r²SCAN's change. The perfect crystal's barriers are still the smaller cell's. A learned potential proposed the defect's forms and the hops between them, some of several atoms at once, within about 4.5 Å of the boundary. An optimiser of ours then relaxed on r²SCAN's forces the forms that might be lowest, and the forms and saddles of the lowest routes, aiming at 0.03 eV/Å, on 4 k-points and with a Gaussian smearing of 0.25 eV. Those runs had no spin. It passed by those of the host's hops that the potential, corrected by the case's DFT results, put about 0.3 eV or more under their route's top. For some lesser hop it found only a path that stays under the route's top, and no saddle. Hops in which atoms pass from site to site in a ring round the cell were left out. Each relaxed hop was traced from end to end, in steps that move no atom by more than about 1 Å, so a short one may have no points but its ends and its top. No frequencies were calculated. Each energy is a single point on 22 k-points, with a search for lower electronic states, extrapolated from a smearing of 0.15 eV. There the program solves a few k-points and interpolates to the rest, and the search's trials take a coarser mesh. The other methods are such single points on r²SCAN's deciding structures, on 22 k-points, scaled to their own volume of TaN: PBEsol (480 eV, lengths × 0.9954) and RPBE (480 eV, lengths × 1.0098). Lengths, charges and moments are r²SCAN's. A route is a chain of hops that carries Cu on without end, at least partly along the named direction, and its migration barrier is its highest point over that defect's lowest form. A guest and its vacancy or extra atom travel together, within about half the cell's width, so routes on which they part are left out. Of the host's atoms only Ta was sent from site to site, so forms and routes with antisites weren't sought, though any that turned up count. They could raise or lower the barrier. Each migration barrier counts from the lowest state in its own cell, so where the boundary binds the mover it can have a higher one than the crystal and still carry more.", "known_errors": "In random cases without a gap, a second search, twice as hard and on another potential, changed the easiest direction's value by 0.03 eV on average (2% of the mean value), and by over 0.1 eV in 4 of 32, and the other direction's by 0.02 eV on average (1% of the mean value), and by over 0.1 eV in 3 of 32. In tests, mostly of metals' grain boundaries, a new search in a cell of about twice the area changed the easiest direction's value by 0.15 eV on average (8% of the mean value), and by over 0.1 eV in 7 of 12, and the other direction's by 0.13 eV on average (6% of the mean value), and by over 0.1 eV in 3 of 11. One ordered boundary or interface at 0 K isn't a real one, which is more disordered and has many routes. ", "lab_check": "Too few measurements could be compared to pass or fail our migration barriers in conducting compounds. The mean error of r²SCAN was 1.56 eV for 3 loosely measured activation energies of guests in films of TiN (205% of their size, with all of ours too high). Such measurements disagree widely, and a film may have open gaps between its grains.", "clean_boundary": {"method": "r²SCAN", "crystal": "WC type", "sigma": 13, "disorientation_deg": 27.8, "energy_J_m2": 2.089, "excess_volume_A": 0.3, "work_of_separation_J_m2": 4.46, "roomiest_hole_radius_A": 2.16, "roomiest_hole_radius_in_the_bulk_A": 1.84, "repeat_in_coincidence_cells": 1, "found_by": "A search of 6,827 trials on interatomic potentials, ranked by the learned PET-MAD, varied the grains' slide, the boundary's number of atoms and its repeat, at the crystal's composition. r²SCAN relaxed the lowest candidates, and this is the lowest of those that ended soundly, or the simplest that ties with it."}, "doubts": ["Some of these results are doubtful; see the notes after them."], "in_the_perfect_crystal": [{"defect": "Cu in place of Ta, with one Ta vacancy", "searched": {"PET-MAD": {"starts": 41, "forms": 13, "paths": 93}, "r²SCAN": {"forms": 5, "paths": 3, "further_tops_looked_at": 2}}, "forms": [{"form": "A", "Cu": {"neighbours_A": {"N": [2.28, 2.28, 2.31, 2.31, 2.35, 2.35]}, "next_atom_beyond_those_A": 2.77, "Voronoi_volume_A3": 11.8, "from_the_nearest_Ta_site_A": 0.07, "Bader_charge_e": 0.52}, "emptiest_Ta_site_before_it_was_emptied": {"neighbours_A": {"N": [2.23, 2.23, 2.23, 2.23, 2.23, 2.23]}, "next_atom_beyond_those_A": 2.88, "Voronoi_volume_A3": 10.8}, "nearest_atom_to_that_site_now_A": 2.31, "Cu_to_that_A": 2.99, "over_the_lowest_form_eV": {"r²SCAN": 0.0}}], "main_hops": [{"hop": 1, "between_forms": ["A", "A"], "atoms_that_move_A": [["Cu", 3.04]], "Cu_at_the_top": {"neighbours_A": {"N": [1.89, 1.89]}, "next_atom_beyond_those_A": 2.5, "Voronoi_volume_A3": 13.1, "Bader_charge_e": 0.61, "moment_muB": 0.0}, "top_over_its_two_ends_eV": {"r²SCAN": [1.05, 1.05]}, "top_over_the_lowest_form_eV": {"r²SCAN": 1.05}}, {"hop": 2, "between_forms": ["A", "A"], "atoms_that_move_A": [["Ta", 2.62]], "Ta_at_the_top": {"neighbours_A": {"N": [1.94, 1.94]}, "next_atom_beyond_those_A": 2.5, "Voronoi_volume_A3": 12.5, "Bader_charge_e": 2.08, "moment_muB": 0.0}, "top_over_its_two_ends_eV": {"r²SCAN": [2.97, 2.97]}, "top_over_the_lowest_form_eV": {"r²SCAN": 2.97}}], "lowest_route_in_any_direction": {"hops_in_a_repeat": 5, "repeat_A": 2.93, "highest_hop": 2, "migration_barrier_eV": {"r²SCAN": 2.97, "PBEsol": 3.12, "RPBE": 2.89}}}], "at_the_boundary": [{"defect": "Cu in place of Ta, with one Ta vacancy", "searched": {"PET-MAD": {"starts": 210, "forms": 239, "paths": 1260}, "r²SCAN": {"forms": 71, "paths": 37, "further_tops_looked_at": 45}}, "forms": [{"form": "A", "Cu": {"height_A": 0.95, "neighbours_A": {"N": [2.08]}, "next_atom_beyond_those_A": 2.7, "Voronoi_volume_A3": 15.1, "from_the_nearest_Ta_site_A": 0.85, "Bader_charge_e": -0.19}, "emptiest_Ta_site_before_it_was_emptied": {"height_A": 4.02, "neighbours_A": {"N": [2.21, 2.21, 2.24, 2.24, 2.26, 2.26]}, "next_atom_beyond_those_A": 2.86, "Voronoi_volume_A3": 10.8}, "nearest_atom_to_that_site_now_A": 2.3, "Cu_to_that_A": 3.82, "over_the_lowest_form_eV": {"r²SCAN": 0.0}}, {"form": "B", "Cu": {"height_A": 0.94, "neighbours_A": {"N": [2.09]}, "next_atom_beyond_those_A": 2.69, "Voronoi_volume_A3": 15.3, "from_the_nearest_Ta_site_A": 0.85, "Bader_charge_e": -0.2, "moment_muB": 0.0}, "emptiest_Ta_site_before_it_was_emptied": {"height_A": 2.58, "neighbours_A": {"N": [2.21, 2.21, 2.21, 2.25, 2.25]}, "next_atom_beyond_those_A": 2.83, "Voronoi_volume_A3": 11.7}, "nearest_atom_to_that_site_now_A": 2.09, "Cu_to_that_A": 4.17, "over_the_lowest_form_eV": {"r²SCAN": 0.55}}, {"form": "C", "Cu": {"height_A": 1.81, "neighbours_A": {"N": [1.91, 1.97]}, "next_atom_beyond_those_A": 2.83, "Voronoi_volume_A3": 17.3, "from_the_nearest_Ta_site_A": 1.08, "Bader_charge_e": 0.48, "moment_muB": 0.01}, "emptiest_Ta_site_before_it_was_emptied": {"height_A": 1.77, "neighbours_A": {"N": [2.24, 2.24, 2.26, 2.26, 2.48]}, "next_atom_beyond_those_A": 2.83, "Voronoi_volume_A3": 13.6}, "nearest_atom_to_that_site_now_A": 1.81, "Cu_to_that_A": 1.81, "over_the_lowest_form_eV": {"r²SCAN": 1.08}}, {"form": "D", "Cu": {"height_A": 3.35, "neighbours_A": {"N": [2.17, 2.23, 2.23, 2.3, 2.38, 2.4]}, "next_atom_beyond_those_A": 2.79, "Voronoi_volume_A3": 11.3, "from_the_nearest_Ta_site_A": 0.12, "Bader_charge_e": 0.59, "moment_muB": 0.01}, "emptiest_Ta_site_before_it_was_emptied": {"height_A": 4.02, "neighbours_A": {"N": [2.21, 2.21, 2.24, 2.24, 2.26, 2.26]}, "next_atom_beyond_those_A": 2.86, "Voronoi_volume_A3": 10.8}, "nearest_atom_to_that_site_now_A": 2.27, "Cu_to_that_A": 4.06, "over_the_lowest_form_eV": {"r²SCAN": 2.98}}, {"form": "E", "Cu": {"height_A": 3.42, "neighbours_A": {"N": [1.87, 1.89, 1.91]}, "next_atom_beyond_those_A": 3.12, "Voronoi_volume_A3": 14.0, "from_the_nearest_Ta_site_A": 1.45, "Bader_charge_e": 0.71, "moment_muB": -0.01}, "emptiest_Ta_site_before_it_was_emptied": {"height_A": 3.25, "neighbours_A": {"N": [2.13, 2.13, 2.22, 2.22, 2.24, 2.24]}, "next_atom_beyond_those_A": 2.85, "Voronoi_volume_A3": 10.5}, "nearest_atom_to_that_site_now_A": 1.46, "Cu_to_that_A": 1.46, "over_the_lowest_form_eV": {"r²SCAN": 3.69}}, {"form": "F", "Cu": {"height_A": 3.33, "neighbours_A": {"N": [2.07, 2.24, 2.27, 2.36, 2.41, 2.41]}, "next_atom_beyond_those_A": 2.73, "Voronoi_volume_A3": 11.3, "from_the_nearest_Ta_site_A": 0.15, "Bader_charge_e": 0.57}, "emptiest_Ta_site_before_it_was_emptied": {"height_A": 1.27, "neighbours_A": {"N": [2.03, 2.16, 2.18, 2.18, 2.19, 2.19]}, "next_atom_beyond_those_A": 2.85, "Voronoi_volume_A3": 10.0}, "nearest_atom_to_that_site_now_A": 1.93, "Cu_to_that_A": 4.02, "over_the_lowest_form_eV": {"r²SCAN": 3.76}}], "main_hops": [{"hop": 1, "between_forms": ["C", "B"], "atoms_that_move_A": [["Ta", 2.71], ["Cu", 1.39]], "Cu_at_the_top": {"height_A": 0.97, "neighbours_A": {"N": [2.1]}, "next_atom_beyond_those_A": 2.7, "Voronoi_volume_A3": 16.4, "Bader_charge_e": -0.08, "moment_muB": 0.0}, "top_over_its_two_ends_eV": {"r²SCAN": [2.57, 3.1]}, "top_over_the_lowest_form_eV": {"r²SCAN": 3.65}}, {"hop": 2, "between_forms": ["E", "F"], "atoms_that_move_A": [["Ta", 2.59], ["Cu", 1.32]], "Cu_at_the_top": {"height_A": 3.46, "neighbours_A": {"N": [1.95, 1.99, 2.03]}, "next_atom_beyond_those_A": 2.67, "Voronoi_volume_A3": 11.5, "Bader_charge_e": 0.58}, "top_over_its_two_ends_eV": {"r²SCAN": [2.65, 2.57]}, "top_over_the_lowest_form_eV": {"r²SCAN": 6.33}}, {"hop": 3, "between_forms": ["F", "D"], "atoms_that_move_A": [["Ta", 2.71]], "Ta_at_the_top": {"height_A": 2.42, "neighbours_A": {"N": [2.03, 2.04, 2.17, 2.25]}, "next_atom_beyond_those_A": 2.49, "Voronoi_volume_A3": 11.5, "moment_muB": 0.01}, "top_over_its_two_ends_eV": {"r²SCAN": [2.82, 3.6]}, "top_over_the_lowest_form_eV": {"r²SCAN": 6.58}}], "lowest_route_along_[0001]": {"hops_in_a_repeat": 5, "repeat_A": {"[0001]": 2.88, "[5-720]": 0.0}, "highest_hop": 1, "migration_barrier_eV": {"r²SCAN": 3.65, "PBEsol": 3.49, "RPBE": 3.22}}, "lowest_route_along_[5-720]": {"hops_in_a_repeat": 22, "repeat_A": {"[0001]": 0.0, "[5-720]": 10.59}, "highest_hop": 3, "migration_barrier_eV": {"r²SCAN": 6.58, "PBEsol": 6.41, "RPBE": 6.25}}}], "result": {"in the perfect crystal": {"migration_barrier_eV": {"r²SCAN": 2.97, "PBEsol": 3.12, "RPBE": 2.89}}, "along [0001]": {"migration_barrier_eV": {"r²SCAN": 3.65, "PBEsol": 3.49, "RPBE": 3.22}}, "along [5-720]": {"migration_barrier_eV": {"r²SCAN": 6.58, "PBEsol": 6.41, "RPBE": 6.25}}, "segregation_energy_eV_negative_if_bound": {"r²SCAN": -2.62, "PBEsol": -2.3, "RPBE": -2.43}, "easiest_top_over_the_lowest_state_in_the_perfect_crystal_eV": {"r²SCAN": 1.03, "PBEsol": 1.19, "RPBE": 0.79}, "easiest_direction_less_the_perfect_crystal_eV": {"r²SCAN": 0.68, "PBEsol": 0.37, "RPBE": 0.32}, "agreement": "The methods agree on the sign. In r²SCAN, PBEsol and RPBE the migration barrier is higher along the boundary. They span 0.36 eV, or 53% of the largest.", "with_the_segregation_energy_counted": {"about": "That difference plus the segregation energy is the change in the activation energy of the flux that this defect carries, while it's dilute and in equilibrium with the perfect crystal. A strongly bound one soon fills its sites, and then gains less. Another defect may carry more.", "easiest_direction_less_the_perfect_crystal_eV": {"r²SCAN": -1.94, "PBEsol": -1.93, "RPBE": -2.11}, "agreement": "The methods agree on the sign. In r²SCAN, PBEsol and RPBE that flux has a lower activation energy along the boundary. They span 0.18 eV, or 9% of the largest."}, "log10_rates": {"about": "The common logarithm of (kT/h) exp(−E/kT), per second, with that migration barrier as E. The prefactor is assumed, and entropies and correlation are left out, so it may be off by a few powers of ten. It's for a defect that is already there.", "at_100_C": {"easiest direction": {"r²SCAN": -36.4, "PBEsol": -34.2, "RPBE": -30.6, "spread": 5.8}, "perfect crystal": {"r²SCAN": -27.2, "PBEsol": -29.2, "RPBE": -26.1, "spread": 3.1}}, "at_400_C": {"easiest direction": {"r²SCAN": -14.2, "PBEsol": -13.0, "RPBE": -11.0, "spread": 3.2}, "perfect crystal": {"r²SCAN": -9.1, "PBEsol": -10.2, "RPBE": -8.5, "spread": 1.7}}}}, "structures": {"of": "Cu in place of Ta, with one Ta vacancy, at the boundary, relaxed in r²SCAN", "cell_A": [[8.6542, 0.0, 0.0], [0.0, 10.5877, 0.0], [0.0, 0.0, 25.9979]], "boundary_at_z_A": 13.0, "symbols": "N N N N N N N N N N N N N N N Ta Ta Ta Ta Ta Ta Ta Ta Ta Ta Ta Ta Ta Ta Ta Ta Ta Ta N N N N N N N N N N N N N N N N N N N N N N N N N N N N N N N N N N N N N N N N N N N N N N N N N N N N N N N N N N N N N N N N N N N N N N N N N N N N N N N N N N N N N N N N N N N N N Ta Ta Ta Ta Ta Ta Ta Ta Ta Ta Ta Ta Ta Ta Ta Ta Ta Ta Ta Ta Ta Ta Ta Ta Ta Ta Ta Ta Ta Ta Ta Ta Ta Ta Ta Ta Ta Ta Ta Ta Ta Ta Ta Ta Ta Ta Ta Ta Ta Ta Ta Ta Ta Ta Ta Ta Ta Ta Ta Ta Ta Ta Ta Ta Ta Ta Ta Ta Ta Ta Ta Ta Ta Ta Ta Ta Ta Ta Ta Ta Ta Ta Ta Ta Ta Ta Ta Ta Cu", "lowest_form_A": [[0.72, 4.06, 0.29], [0.72, 6.65, 0.44], [0.72, 0.65, 1.41], [2.16, 7.12, 24.24], [0.72, 9.45, 25.33], [3.61, 4.06, 0.29], [3.61, 6.65, 0.44], [3.61, 0.65, 1.41], [5.05, 7.12, 24.24], [3.61, 9.45, 25.33], [6.49, 4.06, 0.29], [6.49, 6.65, 0.44], [6.49, 0.65, 1.41], [7.93, 7.12, 24.24], [6.49, 9.45, 25.33], [2.16, 8.17, 0.4], [2.16, 5.35, 1.26], [0.72, 2.62, 1.75], [0.72, 2.69, 24.22], [0.72, 5.56, 24.72], [2.16, 0.36, 25.87], [5.05, 8.17, 0.4], [5.05, 5.35, 1.26], [3.61, 2.62, 1.75], [3.61, 2.69, 24.22], [3.61, 5.56, 24.72], [5.05, 0.36, 25.87], [7.93, 8.17, 0.4], [7.93, 5.35, 1.26], [6.49, 2.62, 1.75], [6.49, 2.69, 24.22], [6.49, 5.56, 24.72], [7.93, 0.36, 25.87], [0.72, 8.63, 2.16], [0.73, 5.76, 2.94], [0.72, 2.99, 3.76], [0.73, 0.1, 4.28], [0.73, 7.82, 4.99], [0.74, 4.97, 5.75], [0.74, 2.1, 6.42], [0.74, 9.85, 7.1], [0.68, 7.08, 7.74], [0.68, 4.05, 8.52], [0.74, 1.3, 9.32], [0.63, 9.05, 9.8], [0.62, 6.28, 10.7], [0.77, 3.53, 11.18], [2.16, 1.13, 12.3], [2.16, 6.51, 13.36], [2.16, 4.01, 13.35], [2.16, 9.97, 14.43], [2.16, 1.99, 15.13], [2.16, 4.83, 15.93], [2.16, 7.6, 16.78], [2.16, 10.5, 17.28], [2.16, 2.76, 17.99], [2.16, 5.6, 18.72], [2.16, 8.47, 19.43], [2.16, 0.72, 20.11], [2.16, 3.56, 20.81], [2.16, 6.41, 21.53], [2.16, 9.24, 22.3], [2.16, 1.57, 22.9], [2.16, 4.3, 23.66], [3.6, 8.63, 2.16], [3.6, 5.76, 2.94], [3.6, 2.99, 3.76], [3.6, 0.1, 4.28], [3.6, 7.82, 4.99], [3.59, 4.97, 5.75], [3.59, 2.1, 6.42], [3.59, 9.85, 7.1], [3.65, 7.08, 7.74], [3.65, 4.05, 8.52], [3.59, 1.3, 9.32], [3.7, 9.05, 9.8], [3.71, 6.28, 10.7], [3.56, 3.53, 11.18], [5.04, 1.16, 12.3], [5.04, 6.53, 13.28], [5.04, 3.95, 13.43], [5.06, 9.96, 14.41], [5.05, 1.97, 15.15], [5.05, 4.83, 15.94], [5.05, 7.6, 16.76], [5.05, 10.49, 17.28], [5.05, 2.76, 17.99], [5.05, 5.61, 18.72], [5.05, 8.47, 19.43], [5.05, 0.72, 20.11], [5.05, 3.56, 20.81], [5.05, 6.41, 21.53], [5.05, 9.24, 22.3], [5.05, 1.57, 22.9], [5.05, 4.3, 23.66], [6.49, 8.63, 2.15], [6.49, 5.76, 2.94], [6.49, 2.99, 3.76], [6.49, 0.1, 4.27], [6.49, 7.83, 4.99], [6.49, 4.97, 5.72], [6.49, 2.1, 6.42], [6.49, 9.86, 7.09], [6.49, 6.99, 7.81], [6.49, 4.17, 8.53], [6.49, 1.33, 9.28], [6.49, 9.0, 9.89], [6.49, 6.3, 10.64], [6.49, 3.46, 11.22], [7.94, 1.16, 12.3], [7.94, 6.53, 13.28], [7.94, 3.95, 13.43], [7.93, 9.96, 14.41], [7.93, 1.97, 15.15], [7.93, 4.83, 15.94], [7.93, 7.6, 16.76], [7.93, 10.49, 17.28], [7.93, 2.76, 17.99], [7.93, 5.61, 18.72], [7.93, 8.47, 19.43], [7.93, 0.72, 20.11], [7.93, 3.56, 20.81], [7.93, 6.41, 21.53], [7.93, 9.24, 22.3], [7.93, 1.57, 22.9], [7.93, 4.3, 23.66], [2.16, 10.25, 2.64], [2.16, 7.41, 3.35], [2.16, 4.55, 4.1], [2.16, 1.74, 4.75], [2.16, 9.44, 5.47], [2.16, 6.63, 6.21], [2.16, 3.72, 6.97], [2.16, 0.88, 7.61], [2.16, 8.56, 8.28], [2.16, 2.91, 9.74], [2.16, -0.13, 10.41], [2.16, 5.22, 11.64], [0.71, 10.24, 12.88], [0.73, 2.44, 13.36], [0.72, 5.24, 14.26], [2.16, 8.0, 14.79], [0.72, 0.36, 15.63], [0.72, 3.18, 16.34], [0.72, 6.05, 17.07], [0.72, 8.85, 17.75], [0.72, 1.13, 18.46], [0.72, 3.98, 19.17], [0.72, 6.83, 19.9], [0.72, 9.68, 20.61], [0.72, 1.94, 21.27], [0.72, 4.76, 21.98], [0.72, 7.61, 22.75], [0.72, 10.57, 23.42], [5.05, 10.25, 2.63], [5.05, 7.41, 3.35], [5.05, 4.54, 4.08], [5.05, 1.74, 4.74], [5.05, 9.46, 5.45], [5.05, 6.6, 6.17], [5.05, 3.73, 6.9], [5.05, 0.9, 7.59], [5.06, 8.63, 8.24], [4.96, 5.81, 8.97], [5.04, 2.96, 9.74], [5.05, 0.01, 10.39], [4.97, 7.86, 11.17], [5.07, 5.04, 11.72], [3.62, 10.24, 12.88], [3.6, 2.44, 13.36], [3.61, 5.24, 14.26], [5.04, 7.98, 14.74], [3.61, 0.36, 15.63], [3.61, 3.18, 16.34], [3.61, 6.05, 17.07], [3.61, 8.85, 17.75], [3.61, 1.13, 18.46], [3.61, 3.98, 19.17], [3.61, 6.83, 19.9], [3.61, 9.68, 20.61], [3.61, 1.94, 21.27], [3.61, 4.76, 21.98], [3.61, 7.61, 22.75], [3.61, 10.57, 23.42], [7.93, 10.25, 2.63], [7.93, 7.41, 3.35], [7.93, 4.54, 4.08], [7.94, 1.74, 4.74], [7.94, 9.46, 5.45], [7.93, 6.6, 6.17], [7.93, 3.73, 6.9], [7.93, 0.9, 7.59], [7.92, 8.63, 8.24], [8.02, 5.81, 8.97], [7.94, 2.96, 9.74], [7.93, 0.01, 10.39], [8.01, 7.86, 11.17], [7.92, 5.04, 11.72], [6.49, 10.26, 12.86], [6.49, 2.43, 13.37], [6.49, 5.24, 14.26], [7.94, 7.98, 14.74], [6.49, 0.35, 15.62], [6.49, 3.18, 16.34], [6.49, 6.05, 17.07], [6.49, 8.85, 17.74], [6.49, 1.13, 18.46], [6.49, 3.98, 19.17], [6.49, 6.84, 19.9], [6.49, 9.68, 20.61], [6.49, 1.95, 21.27], [6.49, 4.76, 21.98], [6.49, 7.61, 22.75], [6.49, 10.57, 23.42], [2.16, 8.12, 12.04]], "top_of_the_easiest_route_A": [[0.72, 4.06, 0.29], [0.72, 6.65, 0.44], [0.72, 0.65, 1.41], [2.16, 7.12, 24.24], [0.72, 9.45, 25.33], [3.61, 4.06, 0.29], [3.61, 6.65, 0.44], [3.61, 0.65, 1.41], [5.05, 7.12, 24.24], [3.61, 9.45, 25.33], [6.49, 4.06, 0.29], [6.49, 6.65, 0.44], [6.49, 0.65, 1.41], [7.93, 7.12, 24.24], [6.49, 9.45, 25.33], [2.16, 8.17, 0.4], [2.16, 5.35, 1.26], [0.72, 2.62, 1.75], [0.72, 2.69, 24.22], [0.72, 5.56, 24.72], [2.16, 0.36, 25.87], [5.05, 8.17, 0.4], [5.05, 5.35, 1.26], [3.61, 2.62, 1.75], [3.61, 2.69, 24.22], [3.61, 5.56, 24.72], [5.05, 0.36, 25.87], [7.93, 8.17, 0.4], [7.93, 5.35, 1.26], [6.49, 2.62, 1.75], [6.49, 2.69, 24.22], [6.49, 5.56, 24.72], [7.93, 0.36, 25.87], [0.72, 8.63, 2.15], [0.72, 5.76, 2.93], [0.72, 2.99, 3.76], [0.72, 0.11, 4.26], [0.72, 7.83, 4.97], [0.72, 4.98, 5.7], [0.72, 2.12, 6.41], [0.72, 9.88, 7.05], [0.73, 7.01, 7.78], [0.73, 4.16, 8.52], [0.72, 1.32, 9.29], [0.64, 9.1, 9.76], [0.67, 6.2, 10.58], [0.73, 3.45, 11.25], [2.18, 1.11, 12.32], [2.18, 6.5, 13.37], [2.16, 3.96, 13.42], [2.14, 9.95, 14.47], [2.16, 1.97, 15.17], [2.16, 4.82, 15.96], [2.16, 7.59, 16.81], [2.16, 10.49, 17.31], [2.16, 2.75, 18.01], [2.16, 5.6, 18.74], [2.16, 8.47, 19.45], [2.16, 0.72, 20.13], [2.16, 3.56, 20.82], [2.16, 6.4, 21.54], [2.16, 9.24, 22.32], [2.16, 1.56, 22.91], [2.16, 4.3, 23.66], [3.61, 8.63, 2.15], [3.61, 5.76, 2.94], [3.61, 2.99, 3.76], [3.61, 0.11, 4.27], [3.61, 7.83, 4.97], [3.61, 4.98, 5.71], [3.61, 2.11, 6.42], [3.6, 9.88, 7.06], [3.61, 7.01, 7.78], [3.61, 4.16, 8.52], [3.51, 1.37, 9.24], [3.49, 9.05, 9.66], [3.6, 6.11, 10.52], [3.62, 3.47, 11.24], [5.06, 1.09, 12.44], [5.05, 6.48, 13.43], [5.06, 3.96, 13.41], [5.05, 9.94, 14.48], [5.05, 1.98, 15.18], [5.05, 4.81, 15.97], [5.05, 7.59, 16.8], [5.05, 10.48, 17.31], [5.05, 2.75, 18.02], [5.05, 5.6, 18.74], [5.05, 8.47, 19.45], [5.05, 0.72, 20.13], [5.05, 3.56, 20.82], [5.05, 6.4, 21.54], [5.05, 9.24, 22.32], [5.05, 1.56, 22.91], [5.05, 4.3, 23.66], [6.49, 8.63, 2.15], [6.49, 5.76, 2.93], [6.49, 2.99, 3.76], [6.48, 0.11, 4.27], [6.49, 7.83, 4.97], [6.49, 4.98, 5.71], [6.48, 2.11, 6.42], [6.48, 9.88, 7.08], [6.49, 7.01, 7.78], [6.48, 4.17, 8.52], [6.56, 1.39, 9.21], [6.7, 8.97, 9.8], [6.58, 6.22, 10.58], [6.48, 3.47, 11.23], [7.92, 1.14, 12.32], [7.95, 6.53, 13.28], [7.94, 3.94, 13.44], [7.94, 9.94, 14.45], [7.93, 1.96, 15.17], [7.94, 4.82, 15.96], [7.94, 7.59, 16.78], [7.94, 10.48, 17.31], [7.94, 2.75, 18.01], [7.94, 5.6, 18.74], [7.93, 8.47, 19.44], [7.93, 0.72, 20.13], [7.93, 3.56, 20.82], [7.93, 6.4, 21.54], [7.93, 9.24, 22.32], [7.93, 1.56, 22.91], [7.93, 4.3, 23.66], [2.16, 10.25, 2.63], [2.16, 7.42, 3.34], [2.16, 4.54, 4.07], [2.16, 1.74, 4.74], [2.16, 9.47, 5.44], [2.16, 6.6, 6.15], [2.16, 3.76, 6.89], [2.16, 0.92, 7.6], [2.13, 8.65, 8.21], [2.18, 5.81, 8.99], [2.17, 2.96, 9.75], [2.18, -0.1, 10.39], [2.18, 5.09, 11.71], [0.71, 10.22, 12.88], [0.73, 2.42, 13.35], [0.72, 5.23, 14.28], [2.16, 7.98, 14.81], [0.72, 0.35, 15.66], [0.72, 3.17, 16.36], [0.72, 6.04, 17.09], [0.72, 8.84, 17.77], [0.72, 1.12, 18.48], [0.72, 3.97, 19.18], [0.72, 6.83, 19.91], [0.72, 9.67, 20.62], [0.72, 1.94, 21.28], [0.72, 4.76, 21.99], [0.72, 7.61, 22.76], [0.72, 10.56, 23.42], [5.05, 10.25, 2.63], [5.05, 7.42, 3.34], [5.05, 4.54, 4.07], [5.05, 1.74, 4.76], [5.04, 9.47, 5.45], [5.05, 6.6, 6.16], [5.05, 3.75, 6.91], [5.04, 0.91, 7.67], [5.05, 8.64, 8.2], [5.05, 5.83, 9.0], [5.05, 2.93, 9.78], [5.03, -1.11, 10.77], [5.05, 5.12, 11.71], [3.61, 10.26, 12.97], [3.61, 2.42, 13.37], [3.61, 5.22, 14.3], [5.05, 7.96, 14.8], [3.6, 0.35, 15.68], [3.61, 3.16, 16.37], [3.61, 6.04, 17.1], [3.61, 8.84, 17.77], [3.61, 1.12, 18.48], [3.61, 3.97, 19.19], [3.61, 6.83, 19.91], [3.61, 9.67, 20.62], [3.61, 1.94, 21.29], [3.61, 4.76, 21.99], [3.61, 7.61, 22.76], [3.61, 10.56, 23.42], [7.93, 10.25, 2.63], [7.93, 7.42, 3.34], [7.93, 4.54, 4.06], [7.93, 1.74, 4.74], [7.93, 9.47, 5.43], [7.93, 6.6, 6.14], [7.93, 3.75, 6.88], [7.93, 0.93, 7.58], [7.95, 8.64, 8.21], [7.94, 5.8, 8.96], [7.93, 2.96, 9.72], [7.9, 0.03, 10.37], [8.03, 7.85, 11.12], [7.94, 5.02, 11.71], [6.49, 10.27, 12.94], [6.49, 2.43, 13.39], [6.5, 5.23, 14.29], [7.94, 7.96, 14.77], [6.49, 0.34, 15.67], [6.49, 3.16, 16.37], [6.49, 6.04, 17.09], [6.49, 8.84, 17.77], [6.49, 1.12, 18.48], [6.49, 3.97, 19.19], [6.49, 6.83, 19.91], [6.49, 9.67, 20.62], [6.49, 1.94, 21.29], [6.49, 4.76, 21.99], [6.49, 7.61, 22.76], [6.49, 10.56, 23.42], [2.26, 8.12, 12.03]]}, "notes_on_the_results": {"doubts": ["For Cu in place of Ta, with one Ta vacancy, in the perfect crystal: the final single point at its highest point in any direction is magnetic, which lowers it by 0.07 eV in r²SCAN, and it wasn't relaxed in that state."]}, "run_times": ["search for forms and paths on the learned potential PET-MAD, 2 runs (215 atoms): 2,243 to 12,033 s each on 16 vCPUs (AMD EPYC).", "r²SCAN relaxations of forms, paths and saddles in the DFT code, 36 runs (215 atoms): 26 to 510 s each on one H100.", "force constants on the learned potential PET-MAD, from which DFT's optimiser starts, 29 runs (215 atoms): 67 to 476 s each on 8 vCPUs (AMD EPYC, Intel Xeon).", "search for forms and paths on the learned potential PET-MAD, 24 runs (127 to 215 atoms): 4 to 3,890 s each on 8 vCPUs (AMD EPYC, Intel Xeon).", "r²SCAN single point, with a search for lower electronic states, in the DFT code, 14 runs (127 to 432 atoms): 61 to 547 s each on one H100.", "PBEsol stresses of the perfect crystal, for its lattice, in the DFT code (2 atoms): 7 s on 16 vCPUs (AMD EPYC).", "PBEsol single point, with a search for lower electronic states, in the DFT code, 5 runs (127 to 215 atoms): 39 to 51 s each on one H100.", "RPBE stresses of the perfect crystal, for its lattice, in the DFT code (2 atoms): 10 s on 16 vCPUs (AMD EPYC).", "RPBE single point, with a search for lower electronic states, in the DFT code, 5 runs (127 to 215 atoms): 39 to 71 s each on one H100.", "r²SCAN single point, with a search for lower electronic states, in the DFT code, in which at least one calculation stopped for want of memory: 155 s on 16 vCPUs (Intel Xeon).", "r²SCAN single point, with a search for lower electronic states, in the DFT code (216 atoms): 1,063 s on 32 vCPUs (AMD EPYC).", "PBEsol single point, with a search for lower electronic states, in the DFT code, 2 runs (128 to 216 atoms): 308 to 1,572 s each on 16 vCPUs (AMD EPYC).", "RPBE single point, with a search for lower electronic states, in the DFT code, 2 runs (128 to 216 atoms): 261 to 1,078 s each on 16 vCPUs (AMD EPYC, Intel Xeon).", "r²SCAN relaxations of forms, paths and saddles in the DFT code, 9 runs (127 atoms): 346 to 2,432 s each on 8 vCPUs (Intel Xeon).", "r²SCAN single point, with a search for lower electronic states, in the DFT code, 2 runs (127 to 128 atoms): 491 to 1,742 s each on 16 vCPUs (AMD EPYC, Intel Xeon).", "r²SCAN relaxation (127 atoms): 382 s on 8 vCPUs (AMD EPYC 9755).", "r²SCAN relaxation (431 atoms): 37 s on one H100."]}